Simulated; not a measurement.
{"material": "amorphous Si₀.₅Zr₀.₅O₁.₄₅N₀.₃₆ on InAs", "family": "amorphous insulators on silicon, germanium and other cubic channels", "design": {"channel": "InAs", "host": "Zr", "guest": "Si", "share": 0.5, "nitrogen": 0.2}, "what": "one periodic stack of amorphous Si₀.₅Zr₀.₅O₁.₄₅N₀.₃₆ and InAs(001), with two interfaces", "formula": "In48Zr30As40N24O96Si30", "method": "A stack is periodic, with two abrupt interfaces on InAs(001), and has no native oxide, interlayer, hydrogen or fixed charge. Both of the channel's faces end in In. The insulator has just enough extra anions to take the electrons of the faces' cut bonds. The insulator was melted and quenched between the faces by the learned potential PET-MAD, with every mass set to 25 u, under restraints that keep the channel whole, its back bonds free of anions, the anions apart and the film unpolarised. Then r²SCAN relaxed it for up to about eight steps at one k-point, with the channel's inner planes held, and lined up the two sides by the potentials at their atoms. The insulator's edges are medians over 6 cells of the glass alone, which PET-MAD quenched and r²SCAN relaxed. They are from PBE0 with 1/ε∞ of exact exchange, in one snapshot of PET-MAD's zero-point and 300 K vibrations. The channel's edges are HSE06's at r²SCAN's lattice, with the valence edge raised as spin–orbit coupling raises r²SCAN's. The code is our DFT code, but for the channel's lattice and spin–orbit shift and the glass's ε∞, which are VASP's.", "check_against_measurements": {"summary": "This method failed its check, against internal photoemission from one group on 12 channels and photoemission from seven groups on silicon. Between channels, a change in the insulator's conduction edge over the channel's valence edge was 0.68 eV off (root mean square), where 0.5 was allowed and predicting no change gives 0.70. A change of insulator was 0.69 eV off for electrons, against 0.64, and 0.87 for holes, against 0.92. Without silica, both were about twice as far off as predicting no change. Against internal photoemission, the conduction edges of insulators other than silica lay 0.5 eV too low on silicon, on average, and 0.5 eV too high on germanium. Barriers for holes were 0.7 eV too high on average, and Al₂O₃'s and HfO₂'s on silicon 0.9 to 2.3 eV too high. Nine of the alloy channels weren't compared, SiGe among them. The channel's gap, which the barrier for electrons subtracts, is unchecked, as are the density, the permittivity and the bonds.", "properties": {}}, "caveats": ["The potential feels no long-range field, and it sets where the ions near the interface end up, and so the interface's dipole. Melting eight pairs again in r²SCAN moved their mean barriers by up to 0.7 eV, and the standard errors leave that out.", "A stack has a gap if r²SCAN gives it over 0.3 eV at its one k-point. The others are averaged in, and the mean is unsound if they are the majority.", "By our own rule, a cell is partly crystallised if its cations' strongest Bragg peak is over half a perfect crystal's. Glassy ones have 0.15 to 0.4 of it, and some lie between.", "The hybrid's gaps of these glasses can miss those of real films by about 2 eV either way. Silica's is 9.9 eV against a measured 8.9 (Afanas'ev and Stesmans, 2000)."], "this_stack": {"electron_barrier_ev": 3.59, "hole_barrier_ev": 1.932, "r2scan_gap_at_one_k_point_ev": 0.073}, "mean_of_all_stacks": {"electron_barrier_ev": 3.682, "hole_barrier_ev": 1.838, "percent_with_a_gap": 80.0}, "partly_crystallised": false, "strongest_bragg_peak_of_the_cations": 0.138, "mean_atom_of_the_channel_faces": {"bonds_to_insulator_anions": 2.125, "bonds_to_insulator_cations": 0.25, "bonds_along_the_face": 0.0, "share_with_under_four_bonds": 0.188}, "largest_force_left_ev_angstrom": 0.074, "quench_ps": 13.8, "structure_from_learned_potential": {"lattice_angstrom": [[12.219, 0.0, 0.0], [0.0, 12.219, 0.0], [0.0, 0.0, 34.582]], "sites_fractional": [["In", 0.0066, 0.9722, 0.4352], ["In", 0.2924, 0.2571, 0.4517], ["In", 0.9937, 0.498, 0.4335], ["In", 0.2655, 0.7708, 0.4353], ["In", 0.5189, 0.0165, 0.419], ["In", 0.7651, 0.279, 0.4489], ["In", 0.4874, 0.4902, 0.4412], ["In", 0.7354, 0.7349, 0.4423], ["As", 0.14, 0.3702, 0.402], ["As", 0.3798, 0.1545, 0.3912], ["As", 0.1351, 0.8762, 0.3888], ["As", 0.378, 0.6257, 0.3975], ["As", 0.6301, 0.3756, 0.3993], ["As", 0.8781, 0.1293, 0.4047], ["As", 0.6431, 0.8671, 0.3924], ["As", 0.8739, 0.6348, 0.3944], ["In", 0.0065, 0.2524, 0.3557], ["In", 0.2606, 0.0149, 0.3514], ["In", 0.0006, 0.7511, 0.35], ["In", 0.2483, 0.4994, 0.354], ["In", 0.5137, 0.2638, 0.3498], ["In", 0.7626, 0.0105, 0.3532], ["In", 0.5015, 0.7478, 0.3522], ["In", 0.7489, 0.5022, 0.353], ["As", 0.125, 0.125, 0.3092], ["As", 0.375, 0.375, 0.3092], ["As", 0.125, 0.625, 0.3092], ["As", 0.375, 0.875, 0.3092], ["As", 0.625, 0.125, 0.3092], ["As", 0.875, 0.375, 0.3092], ["As", 0.625, 0.625, 0.3092], ["As", 0.875, 0.875, 0.3092], ["In", 0.0, 0.0, 0.265], ["In", 0.25, 0.25, 0.265], ["In", 0.0, 0.5, 0.265], ["In", 0.25, 0.75, 0.265], ["In", 0.5, 0.0, 0.265], ["In", 0.75, 0.25, 0.265], ["In", 0.5, 0.5, 0.265], ["In", 0.75, 0.75, 0.265], ["As", 0.125, 0.375, 0.2208], ["As", 0.375, 0.125, 0.2208], ["As", 0.125, 0.875, 0.2208], ["As", 0.375, 0.625, 0.2208], ["As", 0.625, 0.375, 0.2208], ["As", 0.875, 0.125, 0.2208], ["As", 0.625, 0.875, 0.2208], ["As", 0.875, 0.625, 0.2208], ["In", 0.0, 0.25, 0.1767], ["In", 0.25, 0.0, 0.1767], ["In", 0.0, 0.75, 0.1767], ["In", 0.25, 0.5, 0.1767], ["In", 0.5, 0.25, 0.1767], ["In", 0.75, 0.0, 0.1767], ["In", 0.5, 0.75, 0.1767], ["In", 0.75, 0.5, 0.1767], ["As", 0.125, 0.125, 0.1325], ["As", 0.375, 0.375, 0.1325], ["As", 0.125, 0.625, 0.1325], ["As", 0.375, 0.875, 0.1325], ["As", 0.625, 0.125, 0.1325], ["As", 0.875, 0.375, 0.1325], ["As", 0.625, 0.625, 0.1325], ["As", 0.875, 0.875, 0.1325], ["In", 0.0153, 0.9909, 0.085], ["In", 0.2331, 0.2714, 0.0864], ["In", 0.0017, 0.5028, 0.0859], ["In", 0.2455, 0.757, 0.0871], ["In", 0.5, 0.0033, 0.0883], ["In", 0.7505, 0.2455, 0.0882], ["In", 0.5006, 0.4977, 0.0898], ["In", 0.7549, 0.7486, 0.0878], ["As", 0.1144, 0.3863, 0.0357], ["As", 0.374, 0.143, 0.0495], ["As", 0.1308, 0.8653, 0.0344], ["As", 0.3867, 0.6335, 0.0468], ["As", 0.6259, 0.3769, 0.0457], ["As", 0.869, 0.1109, 0.0457], ["As", 0.6265, 0.8764, 0.0434], ["As", 0.8977, 0.6494, 0.0446], ["In", 0.8956, 0.2392, 0.9868], ["In", 0.2969, 0.9808, 0.0072], ["In", 0.927, 0.7442, 0.9489], ["In", 0.2601, 0.5266, 0.9991], ["In", 0.4834, 0.2719, 0.0019], ["In", 0.7352, 0.003, 0.9939], ["In", 0.5452, 0.7108, 0.0035], ["In", 0.7692, 0.5098, 0.0114], ["O", 0.7142, 0.4958, 0.5177], ["O", 0.5809, 0.5734, 0.7216], ["Zr", 0.4102, 0.606, 0.7096], ["O", 0.7144, 0.9785, 0.7117], ["Si", 0.289, 0.0538, 0.7689], ["Zr", 0.6597, 0.6412, 0.9229], ["Si", 0.795, 0.2904, 0.6861], ["N", 0.2819, 0.0828, 0.4796], ["Zr", 0.5119, 0.3863, 0.8997], ["O", 0.6434, 0.5894, 0.4506], ["O", 0.6965, 0.7999, 0.5768], ["Zr", 0.8877, 0.4912, 0.5215], ["O", 0.8714, 0.8506, 0.5482], ["Zr", 0.6065, 0.1161, 0.5101], ["O", 0.8666, 0.9561, 0.9513], ["N", 0.7986, 0.623, 0.7294], ["Si", 0.7389, 0.2096, 0.8549], ["Zr", 0.211, 0.9866, 0.8873], ["Si", 0.4042, 0.1134, 0.9379], ["Zr", 0.0538, 0.268, 0.9057], ["O", 0.3726, 0.3952, 0.4759], ["O", 0.8413, 0.1245, 0.7742], ["O", 0.0555, 0.0419, 0.4875], ["O", 0.0268, 0.4999, 0.7427], ["Si", 0.3124, 0.6483, 0.7996], ["Zr", 0.014, 0.9458, 0.5367], ["Zr", 0.8909, 0.0344, 0.8217], ["N", 0.6575, 0.4513, 0.6094], ["O", 0.1418, 0.8856, 0.5558], ["O", 0.0046, 0.9691, 0.7875], ["N", 0.851, 0.3999, 0.975], ["Si", 0.6833, 0.648, 0.703], ["Si", 0.9645, 0.025, 0.9272], ["Zr", 0.9082, 0.3944, 0.8446], ["N", 0.0601, 0.3373, 0.8495], ["N", 0.4862, 0.3304, 0.7561], ["Zr", 0.6768, 0.3521, 0.556], ["Si", 0.7976, 0.4107, 0.9301], ["O", 0.4563, 0.6824, 0.656], ["O", 0.868, 0.1851, 0.8487], ["O", 0.5051, 0.3079, 0.6222], ["Zr", 0.159, 0.2257, 0.8207], ["O", 0.2953, 0.1877, 0.9483], ["N", 0.0505, 0.1824, 0.7735], ["N", 0.4658, 0.1077, 0.6186], ["N", 0.6987, 0.1999, 0.5815], ["O", 0.1605, 0.8705, 0.8513], ["O", 0.4773, 0.9591, 0.4966], ["O", 0.762, 0.9466, 0.8355], ["O", 0.8775, 0.4984, 0.6241], ["O", 0.0948, 0.6821, 0.5328], ["Si", 0.3496, 0.2937, 0.7595], ["Si", 0.6655, 0.8721, 0.7348], ["O", 0.7077, 0.614, 0.6579], ["N", 0.5309, 0.5491, 0.8953], ["O", 0.2989, 0.5884, 0.7565], ["N", 0.9703, 0.1577, 0.9394], ["Zr", 0.2713, 0.7658, 0.5449], ["O", 0.296, 0.855, 0.9215], ["O", 0.8977, 0.5389, 0.812], ["O", 0.7853, 0.5333, 0.9115], ["O", 0.376, 0.764, 0.7943], ["Zr", 0.6044, 0.3193, 0.8035], ["Zr", 0.5549, 0.8487, 0.5358], ["O", 0.5082, 0.3564, 0.8445], ["Si", 0.919, 0.2269, 0.7628], ["Zr", 0.8707, 0.4664, 0.7501], ["O", 0.4623, 0.153, 0.5306], ["O", 0.7619, 0.7766, 0.9106], ["O", 0.8517, 0.3538, 0.5539], ["O", 0.0658, 0.4644, 0.5351], ["O", 0.3779, 0.9595, 0.7632], ["O", 0.8278, 0.2271, 0.6461], ["O", 0.6925, 0.2606, 0.5028], ["O", 0.7205, 0.1661, 0.9721], ["O", 0.9134, 0.8051, 0.7041], ["O", 0.001, 0.711, 0.8483], ["O", 0.4786, 0.9058, 0.6581], ["O", 0.9512, 0.7178, 0.7756], ["O", 0.9862, 0.042, 0.7144], ["Zr", 0.6549, 0.8164, 0.8232], ["O", 0.1467, 0.2479, 0.4891], ["O", 0.0888, 0.9724, 0.9256], ["Zr", 0.3037, 0.608, 0.6193], ["Si", 0.9077, 0.6734, 0.8178], ["Zr", 0.4841, 0.8982, 0.9226], ["N", 0.137, 0.5563, 0.6033], ["N", 0.2761, 0.5862, 0.5453], ["Si", 0.4653, 0.6262, 0.8624], ["Si", 0.1404, 0.5657, 0.5547], ["N", 0.4197, 0.772, 0.7199], ["O", 0.3513, 0.381, 0.9787], ["Zr", 0.5877, 0.3943, 0.7175], ["O", 0.376, 0.0492, 0.8965], ["Si", 0.2873, 0.322, 0.9422], ["O", 0.8618, 0.963, 0.6345], ["Si", 0.4991, 0.7915, 0.6799], ["Zr", 0.7729, 0.9601, 0.5862], ["O", 0.662, 0.2523, 0.6887], ["Zr", 0.1745, 0.4814, 0.7195], ["O", 0.8989, 0.3575, 0.9025], ["Zr", 0.0321, 0.4429, 0.6267], ["O", 0.9123, 0.9955, 0.8835], ["Si", 0.5093, 0.9778, 0.6204], ["O", 0.2832, 0.3671, 0.7274], ["Si", 0.1634, 0.1165, 0.5003], ["O", 0.1679, 0.694, 0.8938], ["Zr", 0.3863, 0.4588, 0.5337], ["O", 0.2829, 0.3128, 0.7995], ["O", 0.4315, 0.5065, 0.5989], ["O", 0.4293, 0.7548, 0.5294], ["O", 0.698, 0.1467, 0.8947], ["Zr", 0.8681, 0.9555, 0.6914], ["Si", 0.6524, 0.2113, 0.9352], ["O", 0.3415, 0.1636, 0.7493], ["O", 0.3885, 0.573, 0.8275], ["O", 0.0027, 0.8324, 0.4857], ["Si", 0.0459, 0.705, 0.4884], ["Zr", 0.8825, 0.2177, 0.5902], ["O", 0.9521, 0.6102, 0.4823], ["Si", 0.131, 0.7405, 0.852], ["O", 0.1924, 0.6743, 0.817], ["N", 0.572, 0.8659, 0.7709], ["O", 0.7745, 0.8292, 0.759], ["O", 0.7883, 0.7184, 0.8275], ["Si", 0.6381, 0.5917, 0.4982], ["O", 0.139, 0.1231, 0.5467], ["Zr", 0.4193, 0.229, 0.5771], ["Zr", 0.6189, 0.1767, 0.6331], ["Si", 0.2819, 0.7198, 0.9172], ["O", 0.638, 0.966, 0.9422], ["O", 0.3758, 0.9203, 0.4332], ["O", 0.1822, 0.0173, 0.7435], ["Zr", 0.7467, 0.9338, 0.8997], ["Zr", 0.1352, 0.2961, 0.55], ["O", 0.5596, 0.696, 0.8403], ["O", 0.3807, 0.7079, 0.8847], ["O", 0.2495, 0.078, 0.8128], ["O", 0.1364, 0.6733, 0.4567], ["Si", 0.754, 0.5016, 0.64], ["N", 0.6922, 0.725, 0.5065], ["O", 0.6967, 0.4064, 0.7609], ["N", 0.0309, 0.2955, 0.5966], ["O", 0.8829, 0.4045, 0.4697], ["N", 0.5111, 0.2083, 0.9403], ["O", 0.5261, 0.7585, 0.9442], ["O", 0.4861, 0.9082, 0.5821], ["O", 0.7645, 0.4243, 0.6807], ["O", 0.1006, 0.4162, 0.6752], ["O", 0.675, 0.9841, 0.5352], ["O", 0.8529, 0.6328, 0.5518], ["N", 0.6631, 0.6091, 0.9788], ["Si", 0.5239, 0.4418, 0.6254], ["O", 0.4935, 0.4611, 0.6709], ["O", 0.5118, 0.553, 0.5045], ["O", 0.6446, 0.003, 0.6238], ["Si", 0.8651, 0.7401, 0.7415], ["O", 0.1588, 0.3501, 0.939], ["O", 0.591, 0.8934, 0.8739], ["Si", 0.3511, 0.9617, 0.478], ["N", 0.634, 0.7799, 0.6976], ["O", 0.1426, 0.1443, 0.8756], ["O", 0.35, 0.3584, 0.9037], ["N", 0.4222, 0.0032, 0.9674], ["Si", 0.0578, 0.0498, 0.7546], ["O", 0.513, 0.3564, 0.549], ["O", 0.6204, 0.1073, 0.4538], ["O", 0.9048, 0.0646, 0.5653], ["O", 0.2929, 0.7559, 0.6012], ["O", 0.2716, 0.8588, 0.4914], ["Si", 0.4357, 0.8418, 0.7627], ["O", 0.6547, 0.1728, 0.8207], ["N", 0.6727, 0.3453, 0.9248], ["O", 0.8973, 0.3371, 0.7897], ["O", 0.2702, 0.573, 0.678], ["N", 0.2908, 0.3305, 0.5594], ["O", 0.7363, 0.3434, 0.8465], ["Si", 0.7848, 0.7438, 0.5463], ["O", 0.2852, 0.6429, 0.9545], ["N", 0.8846, 0.2951, 0.7211]]}, "structure_after_r2scan": {"lattice_angstrom": [[12.219, 0.0, 0.0], [0.0, 12.219, 0.0], [0.0, 0.0, 34.582]], "sites_fractional": [["In", 0.0003, 0.9741, 0.4335], ["In", 0.2899, 0.2376, 0.4552], ["In", 0.9863, 0.4825, 0.4345], ["In", 0.2572, 0.759, 0.4375], ["In", 0.5157, 0.0023, 0.4218], ["In", 0.7524, 0.2642, 0.4497], ["In", 0.4773, 0.4787, 0.443], ["In", 0.731, 0.7208, 0.4443], ["As", 0.1386, 0.3604, 0.4039], ["As", 0.3783, 0.1427, 0.3934], ["As", 0.1309, 0.8693, 0.3905], ["As", 0.3732, 0.6182, 0.3986], ["As", 0.6227, 0.3685, 0.4003], ["As", 0.8725, 0.1268, 0.4038], ["As", 0.6422, 0.8571, 0.3937], ["As", 0.8708, 0.625, 0.3958], ["In", 0.0052, 0.2513, 0.3559], ["In", 0.2555, 0.0087, 0.3523], ["In", 0.9955, 0.7458, 0.351], ["In", 0.2425, 0.4935, 0.355], ["In", 0.507, 0.2571, 0.3507], ["In", 0.7568, 0.0044, 0.3536], ["In", 0.4969, 0.7429, 0.3532], ["In", 0.743, 0.4967, 0.3538], ["As", 0.125, 0.125, 0.3092], ["As", 0.375, 0.375, 0.3092], ["As", 0.125, 0.625, 0.3092], ["As", 0.375, 0.875, 0.3092], ["As", 0.625, 0.125, 0.3092], ["As", 0.875, 0.375, 0.3092], ["As", 0.625, 0.625, 0.3092], ["As", 0.875, 0.875, 0.3092], ["In", 0.0, 0.0, 0.265], ["In", 0.25, 0.25, 0.265], ["In", 0.0, 0.5, 0.265], ["In", 0.25, 0.75, 0.265], ["In", 0.5, 0.0, 0.265], ["In", 0.75, 0.25, 0.265], ["In", 0.5, 0.5, 0.265], ["In", 0.75, 0.75, 0.265], ["As", 0.125, 0.375, 0.2208], ["As", 0.375, 0.125, 0.2208], ["As", 0.125, 0.875, 0.2208], ["As", 0.375, 0.625, 0.2208], ["As", 0.625, 0.375, 0.2208], ["As", 0.875, 0.125, 0.2208], ["As", 0.625, 0.875, 0.2208], ["As", 0.875, 0.625, 0.2208], ["In", 0.0, 0.25, 0.1767], ["In", 0.25, 0.0, 0.1767], ["In", 0.0, 0.75, 0.1767], ["In", 0.25, 0.5, 0.1767], ["In", 0.5, 0.25, 0.1767], ["In", 0.75, 0.0, 0.1767], ["In", 0.5, 0.75, 0.1767], ["In", 0.75, 0.5, 0.1767], ["As", 0.125, 0.125, 0.1325], ["As", 0.375, 0.375, 0.1325], ["As", 0.125, 0.625, 0.1325], ["As", 0.375, 0.875, 0.1325], ["As", 0.625, 0.125, 0.1325], ["As", 0.875, 0.375, 0.1325], ["As", 0.625, 0.625, 0.1325], ["As", 0.875, 0.875, 0.1325], ["In", 0.014, 0.9898, 0.0856], ["In", 0.2311, 0.2698, 0.0865], ["In", 1.0, 0.5021, 0.0857], ["In", 0.2435, 0.7574, 0.0874], ["In", 0.4982, 0.0035, 0.0886], ["In", 0.7543, 0.2414, 0.0887], ["In", 0.4998, 0.4979, 0.0902], ["In", 0.7583, 0.7454, 0.0878], ["As", 0.1068, 0.3787, 0.0356], ["As", 0.3653, 0.1326, 0.0492], ["As", 0.118, 0.8566, 0.0358], ["As", 0.3756, 0.6245, 0.0481], ["As", 0.6202, 0.3667, 0.0477], ["As", 0.8609, 0.0977, 0.0472], ["As", 0.6233, 0.8716, 0.0457], ["As", 0.8981, 0.6488, 0.0421], ["In", 0.8846, 0.2207, 0.9874], ["In", 0.2794, 0.9723, 0.0063], ["In", 0.9196, 0.6859, 0.9354], ["In", 0.252, 0.5158, 0.9994], ["In", 0.4777, 0.2615, 0.0027], ["In", 0.7258, 0.9877, 0.993], ["In", 0.5357, 0.7067, 0.0084], ["In", 0.7631, 0.5004, 0.0141], ["O", 0.7049, 0.4786, 0.518], ["O", 0.5646, 0.5477, 0.7248], ["Zr", 0.3965, 0.5849, 0.7113], ["O", 0.7077, 0.9505, 0.7163], ["Si", 0.2717, 0.0242, 0.7754], ["Zr", 0.6403, 0.6285, 0.9277], ["Si", 0.7798, 0.2632, 0.6865], ["N", 0.2757, 0.0662, 0.4822], ["Zr", 0.5011, 0.3691, 0.9006], ["O", 0.6336, 0.5785, 0.4518], ["O", 0.6912, 0.7754, 0.5802], ["Zr", 0.8788, 0.4715, 0.522], ["O", 0.864, 0.8282, 0.5506], ["Zr", 0.6018, 0.097, 0.5139], ["O", 0.853, 0.9452, 0.9515], ["N", 0.7827, 0.5958, 0.7323], ["Si", 0.7241, 0.191, 0.8567], ["Zr", 0.1993, 0.9714, 0.885], ["Si", 0.394, 0.098, 0.9396], ["Zr", 0.0448, 0.2553, 0.9078], ["O", 0.3645, 0.3803, 0.478], ["O", 0.8221, 0.1023, 0.7755], ["O", 0.0474, 0.0235, 0.4885], ["O", 0.011, 0.4735, 0.7428], ["Si", 0.2998, 0.6211, 0.8016], ["Zr", 0.0052, 0.9238, 0.5374], ["Zr", 0.8711, 0.0137, 0.8226], ["N", 0.6443, 0.423, 0.6125], ["O", 0.1326, 0.8657, 0.5575], ["O", 0.9828, 0.9413, 0.79], ["N", 0.8363, 0.3831, 0.9781], ["Si", 0.6672, 0.6218, 0.7058], ["Si", 0.9527, 0.0094, 0.9269], ["Zr", 0.8931, 0.3673, 0.8442], ["N", 0.0469, 0.3167, 0.851], ["N", 0.4675, 0.3047, 0.7577], ["Zr", 0.6652, 0.3363, 0.5555], ["Si", 0.787, 0.3981, 0.9321], ["O", 0.4429, 0.6628, 0.6588], ["O", 0.8532, 0.1683, 0.8498], ["O", 0.4865, 0.2844, 0.6246], ["Zr", 0.1429, 0.2052, 0.823], ["O", 0.2872, 0.1728, 0.9525], ["N", 0.0334, 0.1531, 0.7767], ["N", 0.4578, 0.0851, 0.6183], ["N", 0.6838, 0.181, 0.5795], ["O", 0.1458, 0.8469, 0.8523], ["O", 0.4697, 0.9421, 0.5012], ["O", 0.7438, 0.9254, 0.8382], ["O", 0.8633, 0.4758, 0.6271], ["O", 0.0855, 0.6623, 0.5354], ["Si", 0.3315, 0.267, 0.7622], ["Si", 0.6524, 0.8456, 0.7379], ["O", 0.6911, 0.5873, 0.6608], ["N", 0.5166, 0.5329, 0.8997], ["O", 0.2911, 0.5591, 0.7591], ["N", 0.9603, 0.1426, 0.9401], ["Zr", 0.2613, 0.7462, 0.547], ["O", 0.2828, 0.8416, 0.9217], ["O", 0.884, 0.5132, 0.8148], ["O", 0.7735, 0.5261, 0.9189], ["O", 0.3667, 0.7346, 0.7971], ["Zr", 0.5871, 0.2945, 0.8044], ["Zr", 0.5467, 0.8267, 0.5384], ["O", 0.4955, 0.3431, 0.8454], ["Si", 0.9045, 0.2002, 0.7633], ["Zr", 0.8554, 0.4367, 0.7479], ["O", 0.4557, 0.1405, 0.5305], ["O", 0.7497, 0.7563, 0.9149], ["O", 0.8405, 0.3372, 0.5554], ["O", 0.0559, 0.4448, 0.5368], ["O", 0.363, 0.9325, 0.7715], ["O", 0.8083, 0.203, 0.6455], ["O", 0.6815, 0.2464, 0.5036], ["O", 0.7089, 0.1533, 0.9748], ["O", 0.8971, 0.7802, 0.7084], ["O", 0.9906, 0.6823, 0.8516], ["O", 0.4719, 0.8888, 0.6621], ["O", 0.9375, 0.6916, 0.7786], ["O", 0.9752, 0.0153, 0.7169], ["Zr", 0.6453, 0.7894, 0.8243], ["O", 0.1381, 0.2292, 0.4902], ["O", 0.0773, 0.9579, 0.9242], ["Zr", 0.2899, 0.5864, 0.6207], ["Si", 0.8962, 0.6464, 0.8206], ["Zr", 0.4698, 0.8785, 0.9223], ["N", 0.1247, 0.5335, 0.6054], ["N", 0.2656, 0.5671, 0.5486], ["Si", 0.4537, 0.6073, 0.8646], ["Si", 0.1296, 0.5457, 0.5567], ["N", 0.405, 0.7517, 0.7223], ["O", 0.3415, 0.3676, 0.9816], ["Zr", 0.5701, 0.3672, 0.7187], ["O", 0.3649, 0.0355, 0.8983], ["Si", 0.2778, 0.3063, 0.9453], ["O", 0.8544, 0.9348, 0.6364], ["Si", 0.4864, 0.7715, 0.6826], ["Zr", 0.7647, 0.9341, 0.5887], ["O", 0.6472, 0.2271, 0.6901], ["Zr", 0.1595, 0.4544, 0.7195], ["O", 0.888, 0.3494, 0.9044], ["Zr", 0.0182, 0.42, 0.627], ["O", 0.8981, 0.9792, 0.8838], ["Si", 0.5029, 0.9564, 0.6231], ["O", 0.2612, 0.3354, 0.7298], ["Si", 0.155, 0.098, 0.5016], ["O", 0.1647, 0.67, 0.8935], ["Zr", 0.3766, 0.4412, 0.5355], ["O", 0.2693, 0.2905, 0.803], ["O", 0.4196, 0.4868, 0.6012], ["O", 0.4199, 0.7346, 0.5322], ["O", 0.6879, 0.1316, 0.8976], ["Zr", 0.8573, 0.9296, 0.6932], ["Si", 0.6423, 0.197, 0.9372], ["O", 0.3203, 0.1352, 0.7556], ["O", 0.3689, 0.5505, 0.8333], ["O", 0.9948, 0.8122, 0.4888], ["Si", 0.0394, 0.6867, 0.4906], ["Zr", 0.8695, 0.1962, 0.5897], ["O", 0.9467, 0.5912, 0.4838], ["Si", 0.1205, 0.7167, 0.8523], ["O", 0.1779, 0.6501, 0.8169], ["N", 0.5581, 0.8423, 0.7738], ["O", 0.7557, 0.7957, 0.7642], ["O", 0.7804, 0.6954, 0.8332], ["Si", 0.6294, 0.5758, 0.4991], ["O", 0.1301, 0.1041, 0.548], ["Zr", 0.4059, 0.2069, 0.5779], ["Zr", 0.6087, 0.1593, 0.6323], ["Si", 0.2735, 0.7064, 0.9176], ["O", 0.6238, 0.951, 0.9424], ["O", 0.3741, 0.906, 0.4364], ["O", 0.1667, 0.9844, 0.7503], ["Zr", 0.7344, 0.9134, 0.9014], ["Zr", 0.124, 0.2767, 0.551], ["O", 0.5504, 0.6667, 0.8405], ["O", 0.3795, 0.6995, 0.8875], ["O", 0.2314, 0.0491, 0.8198], ["O", 0.1338, 0.6574, 0.4601], ["Si", 0.7396, 0.4764, 0.6426], ["N", 0.6842, 0.7069, 0.5093], ["O", 0.6791, 0.3776, 0.762], ["N", 0.0179, 0.2722, 0.5972], ["O", 0.8735, 0.3878, 0.4701], ["N", 0.5014, 0.1937, 0.9425], ["O", 0.5144, 0.7459, 0.949], ["O", 0.4833, 0.8787, 0.5866], ["O", 0.7525, 0.399, 0.6836], ["O", 0.0872, 0.3889, 0.6752], ["O", 0.6653, 0.9622, 0.5389], ["O", 0.8444, 0.6102, 0.554], ["N", 0.6476, 0.5958, 0.9846], ["Si", 0.5093, 0.4176, 0.6271], ["O", 0.4793, 0.4384, 0.6728], ["O", 0.5038, 0.5353, 0.5061], ["O", 0.638, 0.9858, 0.6268], ["Si", 0.8491, 0.7122, 0.7449], ["O", 0.1494, 0.3356, 0.9426], ["O", 0.5785, 0.8636, 0.8761], ["Si", 0.346, 0.9453, 0.4809], ["N", 0.6202, 0.7543, 0.701], ["O", 0.1325, 0.1324, 0.8791], ["O", 0.3407, 0.3404, 0.9066], ["N", 0.4105, 0.9868, 0.969], ["Si", 0.0418, 0.0208, 0.7579], ["O", 0.5006, 0.3392, 0.5526], ["O", 0.6195, 0.0885, 0.4575], ["O", 0.8916, 0.0425, 0.5667], ["O", 0.2807, 0.7346, 0.6034], ["O", 0.2654, 0.843, 0.4938], ["Si", 0.4225, 0.8165, 0.7658], ["O", 0.6376, 0.15, 0.824], ["N", 0.6629, 0.3321, 0.9277], ["O", 0.8838, 0.3127, 0.7891], ["O", 0.2575, 0.5477, 0.6799], ["N", 0.2789, 0.3137, 0.5613], ["O", 0.7196, 0.324, 0.8486], ["Si", 0.7777, 0.7221, 0.5486], ["O", 0.2777, 0.6337, 0.9561], ["N", 0.8713, 0.2659, 0.7212]]}, "definitions": "The barrier for holes is the channel's valence edge less the insulator's, and that for electrons is the insulator's conduction edge less the channel's. By our own rule, the glass's valence edge passes over one filled level for every 20 anions, which in oxides usually puts it 0.2 to 0.7 eV under the highest, and with nitrogen can put it further. Its conduction edge passes over up to as many empty levels that are spread over fewer than ten atoms.", "run_times": ["r²SCAN and HSE06 on the channel's crystal in our DFT code (8 atoms): 52 s on 16 vCPUs (AMD EPYC).", "melt, quench and vibrations of the glass with PET-MAD, 6 runs (107 atoms): 1,983 to 2,077 s each on 4 vCPUs (AMD EPYC).", "r²SCAN relaxation of the glass in our DFT code, 6 runs (107 atoms): 164 to 730 s each on 16 vCPUs (AMD EPYC, Intel Xeon).", "levels of the glass in our DFT code, once with HSE06 and twice with dielectric-dependent PBE0, 6 runs (107 atoms): 337 to 569 s each on 16 vCPUs (Intel Xeon).", "melt and quench of the insulator on the channel with PET-MAD, 10 runs (268 atoms): 1,039 to 1,784 s each on 16 vCPUs (AMD EPYC).", "r²SCAN relaxation of the stack in our DFT code, 10 runs (268 atoms): 367 to 1,084 s each on 16 vCPUs (AMD EPYC, Intel Xeon)."]}